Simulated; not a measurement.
{"formula": "KBiZnTe3", "space_group": "P2_1/m", "property": "electric field gradients and quadrupole couplings", "method": {"name": "r²SCAN+rVV10", "program": "dft", "known_error": "In our tests on 74 crystals, 83 quadrupole couplings of various elements lay typically 10% from the measured ones, and within 25% four times in five, though small ones can be far off."}, "notes": ["The gradients are for atoms at rest. Vzz is the tensor's principal value of largest size. A coupling is the size of eQVzz/h, for the isotope's tabulated quadrupole moment Q (Stone, IAEA, INDC(NDS)-0833, 2021, and for Bi arXiv:2503.19488). A site's number counts its element's sites in the structure's order. The gradients are calculated with harder PAW data than usual, which can change the gradients at elements other than Bi by about a tenth.", "Spin–orbit coupling is left out, which can move the gradients at and beside Bi and Te. In our tests it moved some heavy elements' by next to nothing, and Bi's in Bi₂Se₃ by over half.", "The remaining notes are on the crystal's structure and ground state.", "Without spin–orbit coupling, the gap in r²SCAN+rVV10 of a compound of Pb, Bi or Po can be far wider than the real one, as it is in PbTe and Bi₂Te₃.", "With spin–orbit coupling a gap in r²SCAN+rVV10 is usually too narrow, so it needn't be nearer the real one than the gap without."], "structure": {"cell": {"a": 9.713, "b": 4.408, "c": 10.122, "beta": 105.44}, "sites": [["K", "2e", 0.1949, 0.25, 0.2434], ["Bi", "2e", 0.668, 0.25, 0.1309], ["Zn", "2e", 0.0809, 0.25, 0.6059], ["Te", "2e", 0.1055, 0.25, 0.8714], ["Te", "2e", 0.5487, 0.25, 0.8273], ["Te", "2e", 0.7967, 0.25, 0.4715]], "relaxed_in": "r²SCAN+rVV10", "starting_structure": "a calculated one from the Alexandria database"}, "values": {"sites": {"K": {"Vzz_1e21_V_per_m2": 0.21, "asymmetry": 0.74, "isotope": "39K", "quadrupole_coupling_size_MHz": 0.313, "highest_NQR_line_MHz": 0.17}, "Bi": {"Vzz_1e21_V_per_m2": -6.65, "asymmetry": 0.58, "Vzz_axis": "towards a neighbouring Te", "isotope": "209Bi", "quadrupole_coupling_size_MHz": 67.8, "highest_NQR_line_MHz": 11.0}, "Zn": {"Vzz_1e21_V_per_m2": -1.6, "asymmetry": 0.16, "isotope": "67Zn", "quadrupole_coupling_size_MHz": 4.71, "highest_NQR_line_MHz": 1.41}, "Te1": {"Vzz_1e21_V_per_m2": -3.33, "asymmetry": 0.23}, "Te2": {"Vzz_1e21_V_per_m2": 17.1, "asymmetry": 0.09}, "Te3": {"Vzz_1e21_V_per_m2": -11.5, "asymmetry": 0.37}}}, "ground_state": {"method": "r²SCAN+rVV10", "program": "dft", "energy_above_hull_meV_per_atom": 29, "magnetic_order": "none"}, "notes_on_the_results": {"notes": ["By Löwdin's projections, Bi's p orbital along the axis of Vzz holds 0.85 electrons, and the two across it 0.84 each on average. These counts move charge from anions to cations, so they compare only between sites with like neighbours, and to about 0.03 electron. In our tests an imbalance of under 0.2 electron followed the gradient poorly."]}, "run_times": {"this_property": ["r²SCAN+rVV10 single point with electric field gradients (12 atoms, 90 k-points, 800 eV cutoff): 34 s on 16 vCPUs (Intel Xeon).", "r²SCAN+rVV10 single point (12 atoms, 90 k-points): 24 s on 16 vCPUs (Intel Xeon).", "Together these used 15 vCPU-minutes."]}}